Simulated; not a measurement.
{"material": "YIr on AlGaN₂(0001)", "family": "contacts to nitride semiconductors", "design": {"semiconductor": "AlGaN2", "face": "(0001)", "contact": "YIr"}, "name": "YIr on AlGaN₂(0001)", "semiconductor": "AlGaN2", "semiconductor_face": "(0001)", "contact": "YIr", "contact_structure": "relaxed from COD 1523282", "contact_space_group": "Pm-3m", "spin": "none, so any magnetic order is left out", "terminating_element": null, "segregated_element": null, "method": "Periodic cells of alternating semiconductor and contact, each with two interfaces and its own orientation of the contact, which takes the strain. The learned potential PET-MAD chose each cell's endings and arrangement. Our DFT code then relaxed all but the semiconductor's middle in r²SCAN (PAW, 480 eV). A barrier joins r²SCAN's Fermi level to the bulk's HSE06 band edges through the electrostatic potential in that middle, with spin–orbit coupling in the valence edge. It is the named face's, and the interface energy is the mean of that face's and the opposite one's. The interface energy is against the bulk semiconductor and the strained contact, whose strain energy is the learned potential's, at the chemical potentials given, which are in the middle of any range that is left free, and against the pure element for any added atoms. That with no reservoir has each cell at the potentials that favour it least, of those that the two crystals allow with the difference between the two mixed elements held as given. A relaxation has settled once its forces are under 0.12 eV/Å and the next step promises under 0.03 eV, or once they are under 0.35 eV/Å and two steps have gained under 0.03 eV.", "check_against_measurements": {"summary": "This method failed its comparison with measurements on such contacts. Against published electron barriers of 13 contacts on GaN and AlN, it was 1.16 eV off (root mean square), though studies of n-type and p-type layers differ by more than that among themselves. Within one study, the difference between two contacts was 1.00 eV off, which is worse than the 0.42 eV of predicting none. AlGaN₂, BN, most compounds and interface energies are unchecked. That comparison came before the search was made to favour stoichiometric faces, and a rerun of most of its cases was still worse than predicting none. The calculated gaps of GaN and AlN are 3.15 and 5.61 eV, against a measured 3.43 (Liu et al., MRS Proceedings) and 6.02 (Physical Review B 82, 075208, 2010). So these values are this method's, and aren't known to be a real contact's.", "properties": {}}, "notes": ["across this face the ordered alloy is a stack of pure planes, and each face is tried with only three of its four endings, so which parent compound's layer the contact meets, and a surplus of up to a plane, needn't be a preference", "on this polar face the barrier is rough, as the potential's slope in the semiconductor's middle is followed in a straight line to the face", "every interface is clean and at 0 K; the search lets the outer 3 to 4 Å of each crystal mix, which for a reactive metal can take up most or all of the contact, as that may be only 11 Å thick", "the search is short and can miss the lowest arrangement, and the barriers have no image lowering or band bending", "the k-mesh is shifted to leave out the zone's centre, so states at a band's very edge aren't sampled; a negative barrier means that the Fermi level lies in the band, and its size is rough", "VASP supplied the band edges' small steps from the k-mesh to the true extrema, and the spin–orbit shift", "the two mixed elements' chemical potentials differ as the energies of formation of AlN and GaN do, or as nearly as the contact allows", "in choosing the cells, any more or less N than a stoichiometric face has was priced at whichever end of the semiconductor's range of chemical potentials favours it least", "AlGaN₂ is an ordered crystal, which stands for the alloy with equal parts", "the search could add or remove outer atoms, so the element that meets the contact needn't be the one that usually ends this face"], "caution": "Some of these results are doubtful; see the notes after them.", "electron_barrier_eV": 0.97, "hole_barrier_eV": 3.21, "hse06_band_gap_eV": 4.18, "interface_energy_J_per_m2": 0.99, "interface_energy_with_no_reservoir_J_per_m2": 1.6, "values_are": "means over the cells", "cells_without_a_result": 0, "barrier_standard_error_eV": 0.23, "barrier_standard_error_is": "from these cells' scatter", "chemical_potentials_against_the_elements_eV": {"Al": -2.6, "Ga": -0.65, "N": -0.65, "Y": -0.88, "Ir": -0.88}, "cells": [{"contact_face": "(111)", "contact_strains_percent": [-0.5, -0.5], "area_angstrom2": 60.0, "formula": "Al28Ga35Ir18N64Y22", "electron_barrier_eV": 0.75, "hole_barrier_eV": 3.44, "interface_energy_J_per_m2": 1.1, "rough_electron_barrier_at_the_opposite_face_eV": 1.85, "k_mesh": [4, 4, 1], "largest_force_eV_per_angstrom": 0.105, "relaxation_settled": true, "thickest_mixed_layer_angstrom": 0.0, "contact_atoms": 40, "contact_atoms_over_3.6_angstrom_from_the_semiconductors": 29, "structure_from_the_learned_potential": {"lattice_angstrom": [[-1.573, 8.172, 0.0], [-6.291, -5.448, 0.0], [0.439, -1.418, 37.525]], "species": ["Ir", "Ir", "Ir", "Y", "Y", "Y", "Ir", "Ir", "Ir", "Y", "Y", "Y", "Y", "N", "N", "N", "N", "N", "N", "N", "Ga", "Ga", "Ga", "Ga", "Ga", "Ga", "Ga", "N", "N", "N", "N", "N", "N", "N", "Al", "Al", "Al", "Al", "Al", "Al", "Al", "N", "N", "N", "N", "N", "N", "N", "Ga", "Ga", "Ga", "Ga", "Ga", "Ga", "Ga", "N", "N", "N", "N", "N", "N", "N", "Al", "Al", "Al", "Al", "Al", "Al", "Al", "N", "N", "N", "N", "N", "N", "N", "Ga", "Ga", "Ga", "Ga", "Ga", "Ga", "Ga", "N", "N", "N", "N", "N", "N", "N", "Al", "Al", "Al", "Al", "Al", "Al", "Al", "N", "N", "N", "N", "N", "N", "N", "Ga", "Ga", "Ga", "Ga", "Ga", "Ga", "Ga", "Al", "N", "N", "N", "N", "N", "N", "N", "Al", "Al", "Al", "Al", "Al", "Al", "Ga", "Ga", "N", "Ga", "N", "N", "N", "N", "N", "Ga", "Ga", "N", "Ga", "Ga", "Y", "N", "Y", "Y", "Ir", "Ir", "Ir", "Y", "Y", "Y", "Ir", "Ir", "Ir", "Y", "Y", "Y", "Ir", "Ir", "Ir", "Y", "Y", "Y", "Ir", "Ir", "Ir", "Y", "Y", "Y"], "cartesian_positions_angstrom": [[-7.008, -0.498, -16.256], [-2.319, 0.467, -16.002], [-5.427, 4.049, -15.972], [-7.54, 2.098, -15.13], [-4.534, -1.384, -15.056], [-2.68, 3.298, -14.993], [-6.405, -3.515, -14.278], [-4.873, 1.413, -14.252], [-3.57, 6.06, -14.18], [-2.578, 0.545, -12.862], [-5.334, 3.822, -12.751], [-6.321, -1.985, -12.082], [-1.73, 6.354, -12.032], [-4.739, -2.755, -10.65], [-4.731, 2.803, -10.615], [-3.132, 0.046, -10.593], [-6.352, -0.051, -10.616], [-1.587, 8.086, -10.578], [-1.518, 2.71, -10.546], [-3.109, 5.479, -10.465], [-3.169, 1.875, -9.93], [-4.672, -0.874, -9.913], [-4.702, 4.584, -9.851], [-6.218, 1.82, -9.882], [-6.28, -3.75, -9.828], [-1.643, -0.867, -9.772], [-1.609, 4.491, -9.732], [-4.717, -0.908, -7.947], [-3.149, 1.829, -7.938], [-4.723, 4.554, -7.902], [-6.279, 1.805, -7.926], [-6.282, -3.654, -7.898], [-1.582, -0.895, -7.855], [-1.572, 4.528, -7.835], [-4.713, 2.73, -7.329], [-4.72, -2.718, -7.322], [-3.161, 0.021, -7.319], [-1.576, 2.699, -7.305], [-6.277, -0.002, -7.314], [-3.156, 5.453, -7.29], [-7.849, 2.708, -7.302], [-4.722, -2.719, -5.439], [-6.286, 0.0, -5.434], [-3.154, 0.006, -5.436], [-4.72, 2.727, -5.442], [0.006, -0.004, -5.426], [-1.573, 2.715, -5.427], [-3.149, 5.449, -5.417], [-6.288, -3.634, -4.753], [-1.571, 4.538, -4.757], [-4.718, -0.907, -4.752], [-6.285, 1.815, -4.752], [-1.577, -0.903, -4.755], [-3.151, 1.819, -4.753], [-4.724, 4.541, -4.754], [-6.291, -3.632, -2.798], [-1.573, 4.54, -2.798], [-4.718, -0.908, -2.798], [-6.291, 1.816, -2.798], [-1.573, -0.908, -2.798], [-3.145, 1.816, -2.798], [-4.718, 4.54, -2.798], [-4.718, -2.724, -2.226], [-6.291, 0.0, -2.226], [-3.145, 0.0, -2.226], [-4.718, 2.724, -2.226], [0.0, 0.0, -2.226], [-1.573, 2.724, -2.226], [-3.145, 5.448, -2.226], [-4.718, -2.724, -0.334], [-6.291, 0.0, -0.334], [-3.145, 0.0, -0.334], [-4.718, 2.724, -0.334], [0.0, 0.0, -0.334], [-1.573, 2.724, -0.334], [-3.145, 5.448, -0.334], [-6.291, -3.632, 0.334], [-1.573, 4.54, 0.334], [-4.718, -0.908, 0.334], [-6.291, 1.816, 0.334], [-1.573, -0.908, 0.334], [-3.145, 1.816, 0.334], [-4.718, 4.54, 0.334], [-6.291, -3.632, 2.3], [-1.573, 4.54, 2.3], [-4.718, -0.908, 2.3], [-6.291, 1.816, 2.3], [-1.573, -0.908, 2.3], [-3.145, 1.816, 2.3], [-4.718, 4.54, 2.3], [-4.718, -2.724, 2.872], [-6.291, 0.0, 2.872], [-3.145, 0.0, 2.872], [-4.718, 2.724, 2.872], [0.0, 0.0, 2.872], [-1.573, 2.724, 2.872], [-3.145, 5.448, 2.872], [-4.722, -2.724, 4.769], [-6.295, 0.007, 4.767], [-3.138, 0.023, 4.796], [-4.714, 2.709, 4.762], [0.01, -0.01, 4.799], [-1.587, 2.727, 4.768], [-3.15, 5.449, 4.807], [-6.308, -3.622, 5.392], [-1.556, 4.532, 5.416], [-4.722, -0.9, 5.384], [-6.262, 1.807, 5.438], [-1.576, -0.898, 5.396], [-3.15, 1.846, 5.46], [-4.737, 4.508, 5.4], [-7.758, 2.771, 7.872], [-4.731, -0.892, 7.339], [-4.749, 4.479, 7.366], [-1.554, 4.518, 7.399], [-3.152, 1.866, 7.466], [-1.582, -0.889, 7.504], [-6.308, -3.62, 7.356], [-6.236, 1.802, 7.431], [-3.257, 0.07, 7.924], [-4.724, -2.711, 7.847], [-3.174, 5.347, 7.815], [-6.281, -0.018, 7.977], [-1.548, 2.719, 8.033], [-4.715, 2.722, 8.14], [-1.581, -0.889, 9.623], [-6.118, -3.688, 10.561], [-4.74, -2.71, 9.668], [-6.421, 1.649, 10.72], [-3.198, 0.016, 9.876], [-6.279, -0.059, 9.878], [-3.228, 5.416, 9.707], [-1.504, 2.739, 9.984], [-4.716, 2.716, 10.183], [-1.681, 4.647, 10.444], [-4.711, -1.025, 10.662], [-1.512, 8.153, 9.804], [-4.815, 4.722, 10.568], [-2.94, 1.718, 10.85], [-3.399, 7.056, 12.496], [-1.983, 5.204, 12.366], [-6.93, -1.996, 12.757], [-4.845, 2.815, 12.7], [-4.19, -2.67, 12.891], [-2.456, 1.55, 13.496], [-6.884, 1.021, 13.405], [-2.933, 4.561, 14.563], [-4.487, -0.126, 14.418], [-6.04, -4.629, 14.469], [-1.836, -0.954, 15.439], [-6.614, -1.878, 15.506], [-5.005, 2.62, 15.523], [-3.964, -2.792, 16.447], [-7.092, 0.854, 16.507], [-2.396, 1.723, 16.523], [-2.945, 4.471, 17.459], [-4.476, -0.095, 17.444], [-6.027, -4.601, 17.444], [-6.58, -1.891, 18.462], [-1.869, -0.984, 18.506], [-5.005, 2.641, 18.515], [-3.971, -2.795, 19.439], [-7.118, 0.801, 19.44], [-2.37, 1.76, 19.503], [-2.978, 4.477, 20.472], [-4.426, -0.044, 20.47], [-6.045, -4.671, 20.431]]}, "structure_relaxed_in_r2scan": {"lattice_angstrom": [[-1.573, 8.172, 0.0], [-6.291, -5.448, 0.0], [0.433, -1.334, 37.508]], "species": ["Ir", "Ir", "Ir", "Y", "Y", "Y", "Ir", "Ir", "Ir", "Y", "Y", "Y", "Y", "N", "N", "N", "N", "N", "N", "N", "Ga", "Ga", "Ga", "Ga", "Ga", "Ga", "Ga", "N", "N", "N", "N", "N", "N", "N", "Al", "Al", "Al", "Al", "Al", "Al", "Al", "N", "N", "N", "N", "N", "N", "N", "Ga", "Ga", "Ga", "Ga", "Ga", "Ga", "Ga", "N", "N", "N", "N", "N", "N", "N", "Al", "Al", "Al", "Al", "Al", "Al", "Al", "N", "N", "N", "N", "N", "N", "N", "Ga", "Ga", "Ga", "Ga", "Ga", "Ga", "Ga", "N", "N", "N", "N", "N", "N", "N", "Al", "Al", "Al", "Al", "Al", "Al", "Al", "N", "N", "N", "N", "N", "N", "N", "Ga", "Ga", "Ga", "Ga", "Ga", "Ga", "Ga", "Al", "N", "N", "N", "N", "N", "N", "N", "Al", "Al", "Al", "Al", "Al", "Al", "Ga", "Ga", "N", "Ga", "N", "N", "N", "N", "N", "Ga", "Ga", "N", "Ga", "Ga", "Y", "N", "Y", "Y", "Ir", "Ir", "Ir", "Y", "Y", "Y", "Ir", "Ir", "Ir", "Y", "Y", "Y", "Ir", "Ir", "Ir", "Y", "Y", "Y", "Ir", "Ir", "Ir", "Y", "Y", "Y"], "cartesian_positions_angstrom": [[-7.027, -0.586, -16.201], [-2.34, 0.377, -16.024], [-5.433, 3.964, -16.002], [-7.552, 2.049, -15.129], [-4.51, -1.486, -15.069], [-2.728, 3.177, -14.999], [-6.429, -3.578, -14.236], [-4.948, 1.302, -14.194], [-3.528, 5.97, -14.168], [-2.623, 0.439, -12.9], [-5.341, 3.8, -12.796], [-6.337, -1.988, -12.115], [-1.697, 6.382, -12.044], [-4.752, -2.748, -10.621], [-4.736, 2.804, -10.587], [-3.129, 0.04, -10.571], [-6.357, -0.054, -10.583], [-1.584, 8.086, -10.524], [-1.516, 2.719, -10.512], [-3.103, 5.487, -10.436], [-3.165, 1.874, -9.956], [-4.678, -0.878, -9.922], [-4.705, 4.589, -9.87], [-6.215, 1.818, -9.871], [-6.281, -3.74, -9.828], [-1.64, -0.87, -9.764], [-1.611, 4.493, -9.729], [-4.719, -0.908, -7.93], [-3.148, 1.828, -7.922], [-4.724, 4.555, -7.888], [-6.278, 1.804, -7.899], [-6.282, -3.653, -7.876], [-1.582, -0.893, -7.829], [-1.572, 4.53, -7.811], [-4.709, 2.732, -7.342], [-4.718, -2.718, -7.332], [-3.163, 0.023, -7.328], [-1.576, 2.699, -7.316], [-6.278, -0.003, -7.32], [-3.158, 5.453, -7.301], [-7.849, 2.709, -7.308], [-4.72, -2.72, -5.431], [-6.285, -0.001, -5.423], [-3.154, 0.006, -5.427], [-4.718, 2.728, -5.435], [0.007, -0.004, -5.416], [-1.573, 2.714, -5.419], [-3.149, 5.448, -5.41], [-6.288, -3.634, -4.764], [-1.571, 4.536, -4.769], [-4.717, -0.909, -4.761], [-6.284, 1.814, -4.763], [-1.577, -0.904, -4.767], [-3.15, 1.818, -4.763], [-4.723, 4.54, -4.765], [-6.291, -3.632, -2.798], [-1.573, 4.54, -2.798], [-4.718, -0.908, -2.798], [-6.291, 1.816, -2.798], [-1.573, -0.908, -2.798], [-3.145, 1.816, -2.798], [-4.718, 4.54, -2.798], [-4.718, -2.724, -2.226], [-6.291, 0.0, -2.226], [-3.145, 0.0, -2.226], [-4.718, 2.724, -2.226], [0.0, 0.0, -2.226], [-1.573, 2.724, -2.226], [-3.145, 5.448, -2.226], [-4.718, -2.724, -0.334], [-6.291, 0.0, -0.334], [-3.145, 0.0, -0.334], [-4.718, 2.724, -0.334], [0.0, 0.0, -0.334], [-1.573, 2.724, -0.334], [-3.145, 5.448, -0.334], [-6.291, -3.632, 0.334], [-1.573, 4.54, 0.334], [-4.718, -0.908, 0.334], [-6.291, 1.816, 0.334], [-1.573, -0.908, 0.334], [-3.145, 1.816, 0.334], [-4.718, 4.54, 0.334], [-6.291, -3.632, 2.3], [-1.573, 4.54, 2.3], [-4.718, -0.908, 2.3], [-6.291, 1.816, 2.3], [-1.573, -0.908, 2.3], [-3.145, 1.816, 2.3], [-4.718, 4.54, 2.3], [-4.718, -2.724, 2.872], [-6.291, 0.0, 2.872], [-3.145, 0.0, 2.872], [-4.718, 2.724, 2.872], [0.0, 0.0, 2.872], [-1.573, 2.724, 2.872], [-3.145, 5.448, 2.872], [-4.721, -2.726, 4.761], [-6.295, 0.006, 4.758], [-3.133, 0.02, 4.782], [-4.713, 2.706, 4.755], [0.009, -0.012, 4.784], [-1.587, 2.726, 4.76], [-3.148, 5.451, 4.79], [-6.31, -3.626, 5.407], [-1.557, 4.531, 5.43], [-4.72, -0.898, 5.396], [-6.264, 1.809, 5.452], [-1.574, -0.898, 5.43], [-3.148, 1.841, 5.474], [-4.731, 4.508, 5.41], [-7.764, 2.768, 7.901], [-4.729, -0.891, 7.33], [-4.744, 4.481, 7.354], [-1.555, 4.519, 7.39], [-3.149, 1.862, 7.459], [-1.581, -0.892, 7.471], [-6.31, -3.624, 7.348], [-6.238, 1.803, 7.424], [-3.248, 0.061, 7.948], [-4.725, -2.713, 7.863], [-3.174, 5.359, 7.836], [-6.279, -0.02, 8.001], [-1.546, 2.718, 8.066], [-4.712, 2.722, 8.159], [-1.573, -0.886, 9.703], [-6.098, -3.696, 10.641], [-4.745, -2.713, 9.66], [-6.405, 1.643, 10.742], [-3.196, 0.018, 9.873], [-6.282, -0.062, 9.881], [-3.229, 5.42, 9.706], [-1.512, 2.742, 9.988], [-4.714, 2.713, 10.166], [-1.683, 4.65, 10.47], [-4.712, -1.039, 10.715], [-1.503, 8.149, 9.804], [-4.829, 4.714, 10.58], [-2.946, 1.724, 10.864], [-3.436, 7.032, 12.561], [-1.968, 5.223, 12.368], [-6.946, -2.007, 12.779], [-4.869, 2.826, 12.727], [-4.223, -2.651, 12.833], [-2.48, 1.545, 13.454], [-6.876, 1.026, 13.378], [-2.924, 4.546, 14.562], [-4.512, -0.132, 14.412], [-6.042, -4.637, 14.462], [-1.852, -0.959, 15.464], [-6.616, -1.897, 15.54], [-5.003, 2.618, 15.528], [-3.969, -2.801, 16.425], [-7.099, 0.842, 16.484], [-2.408, 1.714, 16.509], [-2.943, 4.451, 17.455], [-4.49, -0.108, 17.451], [-6.046, -4.612, 17.446], [-6.582, -1.903, 18.469], [-1.883, -1.0, 18.487], [-5.016, 2.628, 18.493], [-3.979, -2.816, 19.426], [-7.126, 0.805, 19.422], [-2.392, 1.738, 19.487], [-2.97, 4.464, 20.46], [-4.461, -0.062, 20.478], [-6.064, -4.664, 20.429]]}}, {"contact_face": "(111)", "contact_strains_percent": [-0.5, -0.5], "area_angstrom2": 60.0, "formula": "Al28Ga34Ir18N63Y23", "electron_barrier_eV": 1.2, "hole_barrier_eV": 2.99, "interface_energy_J_per_m2": 0.88, "rough_electron_barrier_at_the_opposite_face_eV": 1.98, "k_mesh": [4, 4, 1], "largest_force_eV_per_angstrom": 0.181, "relaxation_settled": true, "thickest_mixed_layer_angstrom": 2.4, "contact_atoms": 41, "contact_atoms_over_3.6_angstrom_from_the_semiconductors": 23, "structure_from_the_learned_potential": {"lattice_angstrom": [[-1.573, 8.172, 0.0], [-6.291, -5.448, 0.0], [-1.756, -3.52, 38.322]], "species": ["Ir", "Ir", "Ir", "Y", "Y", "Y", "Ir", "Ir", "Ir", "N", "Y", "Y", "Y", "Y", "N", "N", "N", "N", "N", "N", "N", "Ga", "Ga", "Ga", "Ga", "Ga", "Ga", "Ga", "N", "N", "N", "N", "N", "N", "N", "Al", "Al", "Al", "Al", "Al", "Al", "Al", "N", "N", "N", "N", "N", "N", "N", "Ga", "Ga", "Ga", "Ga", "Ga", "Ga", "Ga", "N", "N", "N", "N", "N", "N", "N", "Al", "Al", "Al", "Al", "Al", "Al", "Al", "N", "N", "N", "N", "N", "N", "N", "Ga", "Ga", "Ga", "Ga", "Ga", "Ga", "Ga", "N", "N", "N", "N", "N", "N", "N", "Al", "Al", "Al", "Al", "Al", "Al", "Al", "N", "N", "N", "N", "N", "N", "N", "Ga", "Ga", "Ga", "Ga", "Ga", "Ga", "Ga", "Al", "Al", "Al", "Al", "N", "N", "N", "N", "N", "N", "N", "Al", "Al", "Al", "Ga", "N", "Ga", "N", "N", "Ga", "Y", "N", "N", "N", "Ga", "Ga", "Y", "Y", "Y", "Ga", "Ir", "Ir", "Ir", "Y", "Y", "Y", "Ir", "Ir", "Ir", "Y", "Y", "Y", "Ir", "Ir", "Ir", "Y", "Y", "Y", "Ir", "Ir", "Ir", "Y", "Y", "Y"], "cartesian_positions_angstrom": [[-5.935, -3.085, -16.503], [-4.349, 1.448, -16.269], [-2.784, 5.996, -16.152], [-6.964, 2.53, -15.282], [-2.112, 3.181, -15.182], [-3.972, -1.413, -15.118], [-6.746, -0.066, -14.421], [-4.648, 3.984, -14.392], [-1.675, 0.374, -14.422], [-5.076, -0.458, -13.431], [-2.909, 6.028, -13.001], [-3.76, 1.084, -12.668], [-6.258, 3.553, -12.082], [-6.386, -1.662, -12.061], [-4.768, -2.77, -10.664], [-4.749, 2.692, -10.64], [-3.128, 5.498, -10.631], [-3.15, 0.062, -10.588], [-7.797, 2.717, -10.551], [-1.574, 2.764, -10.504], [-6.298, -0.092, -10.46], [-1.567, -0.852, -9.939], [-4.653, 4.58, -9.912], [-4.637, -0.901, -9.844], [-3.128, 1.859, -9.838], [-6.29, 1.715, -9.822], [-1.653, 4.576, -9.775], [-6.354, -3.666, -9.78], [-4.716, 4.541, -7.954], [-1.571, -0.897, -7.937], [-4.698, -0.927, -7.899], [-3.152, 1.827, -7.893], [-6.279, 1.802, -7.886], [-6.293, -3.635, -7.864], [-1.595, 4.55, -7.848], [-3.133, 0.003, -7.322], [-6.282, -0.015, -7.311], [-1.573, 8.156, -7.315], [-4.72, 2.73, -7.317], [-3.161, 5.472, -7.313], [-4.709, -2.733, -7.314], [-1.582, 2.73, -7.291], [-4.717, -2.726, -5.432], [-6.287, -0.005, -5.429], [-3.145, 0.004, -5.435], [-4.72, 2.73, -5.432], [-0.002, -0.007, -5.431], [-1.573, 2.724, -5.416], [-3.154, 5.456, -5.43], [-6.29, -3.636, -4.758], [-1.576, 4.545, -4.758], [-4.714, -0.909, -4.757], [-6.29, 1.814, -4.759], [-1.576, -0.904, -4.754], [-3.149, 1.818, -4.756], [-4.719, 4.542, -4.752], [-6.291, -3.632, -2.798], [-1.573, 4.54, -2.798], [-4.718, -0.908, -2.798], [-6.291, 1.816, -2.798], [-1.573, -0.908, -2.798], [-3.145, 1.816, -2.798], [-4.718, 4.54, -2.798], [-4.718, -2.724, -2.226], [-6.291, 0.0, -2.226], [-3.145, 0.0, -2.226], [-4.718, 2.724, -2.226], [0.0, 0.0, -2.226], [-1.573, 2.724, -2.226], [-3.145, 5.448, -2.226], [-4.718, -2.724, -0.334], [-6.291, 0.0, -0.334], [-3.145, 0.0, -0.334], [-4.718, 2.724, -0.334], [0.0, 0.0, -0.334], [-1.573, 2.724, -0.334], [-3.145, 5.448, -0.334], [-6.291, -3.632, 0.334], [-1.573, 4.54, 0.334], [-4.718, -0.908, 0.334], [-6.291, 1.816, 0.334], [-1.573, -0.908, 0.334], [-3.145, 1.816, 0.334], [-4.718, 4.54, 0.334], [-6.291, -3.632, 2.3], [-1.573, 4.54, 2.3], [-4.718, -0.908, 2.3], [-6.291, 1.816, 2.3], [-1.573, -0.908, 2.3], [-3.145, 1.816, 2.3], [-4.718, 4.54, 2.3], [-4.718, -2.724, 2.872], [-6.291, 0.0, 2.872], [-3.145, 0.0, 2.872], [-4.718, 2.724, 2.872], [0.0, 0.0, 2.872], [-1.573, 2.724, 2.872], [-3.145, 5.448, 2.872], [-4.704, -2.714, 4.789], [-6.278, 0.019, 4.772], [-3.175, -0.038, 4.813], [-4.707, 2.754, 4.743], [-0.057, 0.006, 4.742], [-1.56, 2.737, 4.859], [-3.128, 5.451, 4.807], [-6.242, -3.652, 5.37], [-1.535, 4.595, 5.441], [-4.769, -0.914, 5.511], [-6.305, 1.847, 5.481], [-1.588, -0.918, 5.43], [-3.178, 1.79, 5.334], [-4.709, 4.553, 5.437], [-1.562, 2.628, 7.533], [-3.19, -0.033, 7.988], [-7.615, 2.536, 7.609], [-4.876, 2.588, 7.622], [-1.51, 4.478, 7.473], [-6.258, -3.749, 7.438], [-4.728, 4.453, 7.44], [-1.507, -0.994, 7.547], [-3.194, 1.768, 7.363], [-4.762, -0.972, 7.506], [-6.213, 1.781, 8.628], [-3.129, 5.261, 8.051], [-4.706, -2.81, 8.128], [-6.28, -0.16, 8.38], [-1.579, -1.009, 10.001], [-3.074, 5.274, 9.93], [-4.582, -0.982, 10.852], [-4.733, -2.854, 10.014], [-6.323, -0.283, 10.323], [-6.294, 1.695, 10.54], [-2.916, 1.465, 11.548], [-0.168, -0.173, 10.878], [-3.171, -0.024, 9.83], [-4.862, 2.443, 11.514], [-1.661, 4.456, 11.109], [-6.333, -3.656, 10.737], [-4.669, 4.652, 11.46], [-0.812, -1.017, 13.037], [-6.11, -2.064, 13.295], [-4.887, 2.464, 13.552], [-2.422, 4.266, 13.642], [-5.48, -4.662, 14.356], [-3.585, -0.65, 13.302], [-2.06, 1.56, 15.065], [-3.313, -2.92, 15.022], [-6.546, 0.618, 15.233], [-6.086, -2.084, 16.122], [-1.311, -1.109, 16.009], [-4.528, 2.532, 16.149], [-5.563, -4.744, 17.145], [-3.971, -0.272, 17.13], [-2.41, 4.294, 17.073], [-3.455, -2.963, 18.061], [-1.918, 1.596, 18.041], [-6.583, 0.642, 18.076], [-1.358, -1.159, 19.038], [-6.099, -2.07, 19.138], [-4.512, 2.49, 19.121], [-5.581, -4.82, 20.119], [-3.975, -0.261, 20.048], [-2.427, 4.315, 20.027], [-3.532, -3.02, 21.08], [-1.936, 1.608, 21.073], [-6.546, 0.644, 21.086]]}, "structure_relaxed_in_r2scan": {"lattice_angstrom": [[-1.573, 8.172, 0.0], [-6.291, -5.448, 0.0], [-1.742, -3.479, 38.024]], "species": ["Ir", "Ir", "Ir", "Y", "Y", "Y", "Ir", "Ir", "Ir", "N", "Y", "Y", "Y", "Y", "N", "N", "N", "N", "N", "N", "N", "Ga", "Ga", "Ga", "Ga", "Ga", "Ga", "Ga", "N", "N", "N", "N", "N", "N", "N", "Al", "Al", "Al", "Al", "Al", "Al", "Al", "N", "N", "N", "N", "N", "N", "N", "Ga", "Ga", "Ga", "Ga", "Ga", "Ga", "Ga", "N", "N", "N", "N", "N", "N", "N", "Al", "Al", "Al", "Al", "Al", "Al", "Al", "N", "N", "N", "N", "N", "N", "N", "Ga", "Ga", "Ga", "Ga", "Ga", "Ga", "Ga", "N", "N", "N", "N", "N", "N", "N", "Al", "Al", "Al", "Al", "Al", "Al", "Al", "N", "N", "N", "N", "N", "N", "N", "Ga", "Ga", "Ga", "Ga", "Ga", "Ga", "Ga", "Al", "Al", "Al", "Al", "N", "N", "N", "N", "N", "N", "N", "Al", "Al", "Al", "Ga", "N", "Ga", "N", "N", "Ga", "Y", "N", "N", "N", "Ga", "Ga", "Y", "Y", "Y", "Ga", "Ir", "Ir", "Ir", "Y", "Y", "Y", "Ir", "Ir", "Ir", "Y", "Y", "Y", "Ir", "Ir", "Ir", "Y", "Y", "Y", "Ir", "Ir", "Ir", "Y", "Y", "Y"], "cartesian_positions_angstrom": [[-5.851, -3.145, -16.399], [-4.285, 1.409, -16.274], [-2.73, 5.951, -16.137], [-6.876, 2.436, -15.282], [-2.08, 3.15, -15.169], [-3.888, -1.408, -15.071], [-6.713, -0.134, -14.406], [-4.612, 3.936, -14.356], [-1.522, 0.393, -14.331], [-4.992, -0.509, -13.385], [-2.859, 5.982, -13.008], [-3.705, 1.076, -12.673], [-6.275, 3.536, -12.116], [-6.353, -1.648, -12.076], [-4.771, -2.773, -10.635], [-4.751, 2.691, -10.619], [-3.129, 5.498, -10.613], [-3.149, 0.07, -10.552], [-7.792, 2.72, -10.523], [-1.568, 2.764, -10.486], [-6.298, -0.085, -10.442], [-1.564, -0.852, -9.954], [-4.661, 4.574, -9.924], [-4.637, -0.904, -9.848], [-3.128, 1.866, -9.839], [-6.286, 1.722, -9.817], [-1.651, 4.572, -9.78], [-6.352, -3.665, -9.781], [-4.718, 4.541, -7.94], [-1.571, -0.898, -7.922], [-4.702, -0.927, -7.887], [-3.152, 1.829, -7.876], [-6.28, 1.802, -7.865], [-6.292, -3.634, -7.846], [-1.592, 4.549, -7.835], [-3.133, 0.002, -7.332], [-6.282, -0.015, -7.314], [-1.576, 8.155, -7.32], [-4.719, 2.731, -7.322], [-3.16, 5.472, -7.322], [-4.709, -2.733, -7.32], [-1.582, 2.73, -7.298], [-4.713, -2.728, -5.423], [-6.285, -0.006, -5.417], [-3.145, 0.003, -5.428], [-4.719, 2.731, -5.424], [-0.0, -0.006, -5.42], [-1.573, 2.723, -5.407], [-3.155, 5.454, -5.423], [-6.289, -3.636, -4.764], [-1.576, 4.544, -4.766], [-4.713, -0.911, -4.764], [-6.289, 1.814, -4.766], [-1.576, -0.905, -4.762], [-3.149, 1.816, -4.763], [-4.718, 4.541, -4.757], [-6.291, -3.632, -2.798], [-1.573, 4.54, -2.798], [-4.718, -0.908, -2.798], [-6.291, 1.816, -2.798], [-1.573, -0.908, -2.798], [-3.145, 1.816, -2.798], [-4.718, 4.54, -2.798], [-4.718, -2.724, -2.226], [-6.291, 0.0, -2.226], [-3.145, 0.0, -2.226], [-4.718, 2.724, -2.226], [0.0, 0.0, -2.226], [-1.573, 2.724, -2.226], [-3.145, 5.448, -2.226], [-4.718, -2.724, -0.334], [-6.291, 0.0, -0.334], [-3.145, 0.0, -0.334], [-4.718, 2.724, -0.334], [0.0, 0.0, -0.334], [-1.573, 2.724, -0.334], [-3.145, 5.448, -0.334], [-6.291, -3.632, 0.334], [-1.573, 4.54, 0.334], [-4.718, -0.908, 0.334], [-6.291, 1.816, 0.334], [-1.573, -0.908, 0.334], [-3.145, 1.816, 0.334], [-4.718, 4.54, 0.334], [-6.291, -3.632, 2.3], [-1.573, 4.54, 2.3], [-4.718, -0.908, 2.3], [-6.291, 1.816, 2.3], [-1.573, -0.908, 2.3], [-3.145, 1.816, 2.3], [-4.718, 4.54, 2.3], [-4.718, -2.724, 2.872], [-6.291, 0.0, 2.872], [-3.145, 0.0, 2.872], [-4.718, 2.724, 2.872], [0.0, 0.0, 2.872], [-1.573, 2.724, 2.872], [-3.145, 5.448, 2.872], [-4.71, -2.72, 4.763], [-6.298, 0.008, 4.761], [-3.152, 0.005, 4.775], [-4.73, 2.733, 4.764], [0.008, -0.007, 4.772], [-1.567, 2.73, 4.77], [-3.151, 5.439, 4.775], [-6.276, -3.632, 5.4], [-1.566, 4.55, 5.43], [-4.74, -0.908, 5.426], [-6.277, 1.81, 5.456], [-1.573, -0.914, 5.413], [-3.159, 1.836, 5.407], [-4.727, 4.537, 5.46], [-1.568, 2.71, 7.857], [-3.184, 0.023, 7.858], [-7.838, 2.719, 7.91], [-4.723, 2.732, 8.091], [-1.56, 4.532, 7.41], [-6.264, -3.63, 7.368], [-4.733, 4.543, 7.431], [-1.569, -0.917, 7.376], [-3.16, 1.854, 7.367], [-4.759, -0.896, 7.373], [-6.27, 1.804, 7.42], [-3.142, 5.414, 7.972], [-4.707, -2.68, 8.02], [-6.303, 0.006, 8.068], [-1.631, -0.884, 10.107], [-3.09, 5.442, 9.847], [-4.678, -0.774, 10.666], [-4.871, -2.601, 9.908], [-6.343, 0.066, 9.998], [-6.35, 1.93, 10.703], [-3.034, 1.717, 11.082], [-0.021, 0.069, 9.816], [-3.197, -0.004, 9.676], [-4.734, 2.703, 9.981], [-1.598, 4.741, 10.897], [-6.57, -3.443, 10.118], [-4.793, 4.612, 11.134], [-1.126, -1.199, 13.096], [-6.04, -2.285, 12.98], [-4.471, 2.336, 13.507], [-2.463, 4.011, 13.076], [-5.271, -4.926, 13.775], [-3.865, -0.432, 13.051], [-1.907, 1.534, 14.866], [-3.321, -3.012, 14.834], [-6.416, 0.522, 14.821], [-5.982, -2.151, 15.825], [-1.238, -1.171, 15.844], [-4.416, 2.426, 15.998], [-5.474, -4.825, 16.836], [-3.897, -0.312, 16.857], [-2.301, 4.277, 16.82], [-3.367, -3.018, 17.816], [-1.834, 1.551, 17.81], [-6.506, 0.63, 17.798], [-1.289, -1.184, 18.823], [-6.012, -2.093, 18.846], [-4.433, 2.461, 18.892], [-5.493, -4.814, 19.822], [-3.906, -0.28, 19.8], [-2.336, 4.29, 19.766], [-3.446, -3.03, 20.848], [-1.841, 1.566, 20.809], [-6.487, 0.657, 20.822]]}}], "notes_on_the_results": {"notes": ["in 1 of its 2 cells the two crystals have mixed, so the interface isn't abrupt: the barrier there is that of the mixed layer found, and not of the contact's own crystal and face, and the interface energy includes the heat of that reaction, as far as this thin cell and short search let it go", "the search could add or remove atoms at the chemical potentials given, as if from a reservoir, and the interface energy includes what that gained; had the two crystals been their only source, with pure elements left over or the alloy's proportions shifted, the same cells would give 1.60 J/m², or less if those elements reacted in turn"]}, "run_times": ["structure search with the learned potential PET-MAD, 2 runs (166 to 167 atoms): 665 to 678 s each on 16 vCPUs (Intel Xeon).", "r²SCAN relaxation in our DFT code, 2 runs (166 to 167 atoms): 199 to 664 s each on 16 vCPUs (AMD EPYC, Intel Xeon).", "r²SCAN single point in our DFT code (167 atoms): 1,068 s on 16 vCPUs (AMD EPYC).", "r²SCAN single point in our DFT code (166 atoms): 214 s on 16 vCPUs (AMD EPYC)."]}